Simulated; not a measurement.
{"property": "core-level binding energies and their shifts (XPS)", "surface": "bare Si(100), with buckled dimers (p(2×2))", "species": "What this step leaves on the surface.", "step": "Further dissociation, on bare Si(100), with buckled dimers (p(2×2)): first Si₂Cl₆ dissociates at its bond to SiCl₃; and in this step the fragment gives Cl to the face", "equation": "SiCl₃* → SiCl₂* + Cl*", "notation": "A star marks what is bound to the surface. SiCl₃ is trichlorosilyl.", "molecules": ["Si₂Cl₆, hexachlorodisilane (HCDS)"], "structure_from": "r²SCAN+rVV10 in our DFT code relaxed it, after a search with a learned potential. In that functional the step's energy is -0.89 eV, where a negative one is downhill. That doesn't show that the step occurs, and the product may have lower forms.", "series": ["Core levels after a step on several surfaces: first Si₂Cl₆ dissociates at its bond to SiCl₃; and in this step the fragment gives Cl to the face, changing the surface"], "slab": "The slab was cut from the bulk crystal, with 7 atomic layers and an H-capped back. The lowest 2 layers and their H are held. Here its cell has 58 Si, 16 H and 6 Cl in all, on 1.18 nm², which makes 0.85 of the added species per nm². The p(2×2) buckling stands in for the real face's closely related c(4×2).", "definition": "A binding energy is the energy that takes one electron out of that atom's core shell, with the other electrons relaxed and the nuclei held, as in the main line of an X-ray photoelectron spectrum (XPS). It counts from the clean face's vacuum level, with the substrate's own lines held where they are on the clean face, as spectra are aligned in practice. A measured spectrum counts from the sample's Fermi level, and so lies several eV lower, so it's the distances between the lines here, the substrate's included, that compare with one. A shift is this line less the other, so that a positive one is a higher binding energy. Its initial-state part is the change in the depth of the shell's Kohn–Sham level without a hole, and its final-state part is the rest, which is negative where the hole is better screened. Satellites, multiplets and vibrations are left out.", "method": "Plane-wave PAW DFT in VASP 6.6.1, in r²SCAN, HSE06 and PBEsol, all on that one structure, with a cutoff of 450 eV, real-space projectors, Gaussian smearing of 0.05 eV, a shifted 2×2 mesh, and the Coulomb kernel cut off across the vacuum. The PAW files are Si_GW, H and Cl_GW. Each energy is the difference of two self-consistent total energies, with and without the hole (ΔSCF). The hole is spherical and has no spin, and the rest of the core is frozen. The runs have no spin. The electron leaves the slab. Our own classical correction turns the thin slab, with a hole in every cell, into a thick solid with one hole. It treats the hole as a charge in a layered dielectric (after Komsa and Pasquarello, Phys. Rev. Lett. 110, 095505, 2013), whose permittivity is the slab's own answer to a field in r²SCAN. With a hole the bands' fillings are held, with few or no empty bands, so VASP's warnings of too few bands and of their order are expected. The energy is minimised until a step gains under 3 meV, or for at most 16 steps (twice, if those still gain over 30), in PBEsol from the ground state's orbitals, and then in each other functional from the last one's. That aims at the state which grows out of the ground state, though where the hole pulls an empty level down, electrons can drift into it. HSE06 took one point of that mesh, plus r²SCAN's change from there to the whole mesh. Charges are Bader's, from critic2, and count the hole's own. They're only a rough guide to a shift, since a hole makes its atom's basin swell, and the border between two atoms of one element moves easily. So a species' gain of Bader electrons overstates what the hole draws from the slab, most of all where its atom is bonded to the surface. A bond here is a distance within about 0.4 Å of the sum of two covalent radii. For H that is 0.3 Å, so a line's fragment may be named without an H that bridges to the surface.", "scale": "The calculation gives only differences, so each functional is made to match one measured line of each element, which no shift depends on: Si 2p3/2 at 107.1 eV in SiH4 gas (our estimate from the 107.3 eV that Ozaki et al., 2016 give for Si 2p, which we take for the doublet's centre); Cl 2p3/2 at 207.39 eV in HCl gas (as given by Beach, 1985).", "known_errors": "Our lab check was on bare and ended faces of Si, Ge, diamond and SiC, small organic molecules on Si and Ge, and bare III–V faces. r²SCAN missed 31 measured shifts between two lines of one element in one sample by 0.12 eV on average, or 25% of their mean size (HSE06 by 0.12 eV and PBEsol by 0.14 eV), and by 0.6 at most, and had the right sign in 24 of the 25 of 0.2 eV or more. It missed 6 distances between lines of unlike elements by 0.17 eV on average, or 0.06% (HSE06 by 0.16 eV and PBEsol by 0.24 eV), and by 0.3 at most. In a change of those from one species or surface to another it missed by 0.23 eV, or 25% of the changes' mean size. That met our own marks. It had no case like this one, with such a species on this sort of substrate, so these values' errors may be larger. On the molecules by which we chose the PAW files, r²SCAN's shifts differed on average from those of all-electron PySCF, whose whole core relaxes, by 0.18 eV for Si (7%; 6 molecules; 0.11 eV in the final-state part alone) and 0.09 eV for Cl (3%; 7 molecules; 0.03 eV in the final-state part alone). In tests on a few insulators and semiconductors, a line moved by 0.03 eV on average and 0.16 at most with the holes twice as far apart, at the same coverage (21 holes, in PBEsol); by 0.03 eV on average and 0.10 at most with a thicker slab (9 holes, in PBEsol); by 0.01 eV on average and 0.08 at most with a finer k-mesh (15 holes, in PBEsol); by 0.03 eV on average and 0.13 at most with a cutoff of 600 eV and exact projectors (9 holes, in r²SCAN). No shift of a surface species from a free molecule was checked against measurements, and such a one also has the error of the face's vacuum level. The lines are for this coverage, and include the field of the species in the other cells. In three PBEsol tests outside metals, a quarter of the coverage moved a line by 0.14 to 0.37 eV, or 14 to 27% of the species' change to the vacuum level. A line also depends on its structure: bonds 0.02 Å shorter moved one molecule's Hf 4f by 0.22 eV.", "substrate": {"about": "Its own lines are of a hole on one atom near the clean slab's middle, which is only 4 Å under its outermost atoms, moved by their initial-state shifts to the mean of that element's atoms there.", "binding_energy_eV": {"Si 2p3/2": {"r²SCAN": 104.24, "HSE06": 104.29, "PBEsol": 104.34}}, "standard_deviation_of_those_atoms'_levels_in_r²SCAN_eV": {"Si": 0.17}, "electronic_permittivity_in_the_slab's_middle_in_r²SCAN": 12.2, "change_of_the_vacuum_level_from_the_clean_face's_in_r²SCAN_eV": 0.24}, "lines": [{"line": "Si 2p3/2", "atom": "Si1", "which_is": "Si in Cl2Si, bonded to 2 Cl, and to 2 Si of the surface", "atoms_like_it_with_itself": 1, "bond_lengths_ang": {"Cl": [2.05, 2.07], "surface Si": [2.4, 2.44]}, "height_over_the_clean_face's_outermost_heavy_atom_ang": 1.3, "binding_energy_eV": {"r²SCAN": 106.23, "HSE06": 106.31, "PBEsol": 106.12}, "shifts": [{"from": "the substrate's own line", "eV": {"r²SCAN": 1.99, "HSE06": 2.02, "PBEsol": 1.78}, "initial-state_part_in_r²SCAN_eV": 1.66, "final-state_part_in_r²SCAN_eV": 0.33}, {"from": "free Si2Cl6's Si bonded to 3 Cl and Si", "eV": {"r²SCAN": -2.95, "HSE06": -2.99, "PBEsol": -2.93}, "initial-state_part_in_r²SCAN_eV": -0.64, "final-state_part_in_r²SCAN_eV": -2.31}], "in_r²SCAN": {"bader_charge_without_and_with_the_hole_e": [1.41, 0.54], "species'_gain_of_bader_electrons_with_the_hole": 1.15, "correction_for_the_hole's_images_already_included_eV": 2.58}}, {"line": "Cl 2p3/2", "atom": "Cl2", "which_is": "Cl, bonded to Si of the surface", "atoms_like_it_with_itself": 1, "bond_lengths_ang": {"surface Si": [2.08]}, "height_over_the_clean_face's_outermost_heavy_atom_ang": 1.6, "binding_energy_eV": {"r²SCAN": 204.0, "HSE06": 203.93, "PBEsol": 203.91}, "shifts": [{"from": "free Si2Cl6's Cl bonded to Si", "eV": {"r²SCAN": -2.46, "HSE06": -2.54, "PBEsol": -2.51}, "initial-state_part_in_r²SCAN_eV": -0.53, "final-state_part_in_r²SCAN_eV": -1.93}], "in_r²SCAN": {"bader_charge_without_and_with_the_hole_e": [-0.76, -0.03], "species'_gain_of_bader_electrons_with_the_hole": 0.15, "correction_for_the_hole's_images_already_included_eV": 2.63}}, {"line": "Si 2p3/2", "atom": "Si3", "which_is": "Si in Cl3Si, bonded to 3 Cl, and to Si of the surface", "atoms_like_it_with_itself": 1, "bond_lengths_ang": {"Cl": [2.03, 2.06, 2.07], "surface Si": [2.36]}, "height_over_the_clean_face's_outermost_heavy_atom_ang": 1.7, "binding_energy_eV": {"r²SCAN": 107.37, "HSE06": 107.44, "PBEsol": 107.16}, "shifts": [{"from": "the substrate's own line", "eV": {"r²SCAN": 3.13, "HSE06": 3.15, "PBEsol": 2.82}, "initial-state_part_in_r²SCAN_eV": 2.26, "final-state_part_in_r²SCAN_eV": 0.87}, {"from": "free Si2Cl6's Si bonded to 3 Cl and Si", "eV": {"r²SCAN": -1.81, "HSE06": -1.86, "PBEsol": -1.89}, "initial-state_part_in_r²SCAN_eV": -0.05, "final-state_part_in_r²SCAN_eV": -1.76}], "in_r²SCAN": {"bader_charge_without_and_with_the_hole_e": [1.94, 1.32], "species'_gain_of_bader_electrons_with_the_hole": 0.59, "correction_for_the_hole's_images_already_included_eV": 2.72}}, {"line": "Cl 2p3/2", "atom": "Cl4", "which_is": "Cl in Cl2Si, bonded to Si", "atoms_like_it_with_itself": 2, "bond_lengths_ang": {"Si": [2.05]}, "height_over_the_clean_face's_outermost_heavy_atom_ang": 3.3, "binding_energy_eV": {"r²SCAN": 204.23, "HSE06": 204.17, "PBEsol": 204.14}, "shifts": [{"from": "free Si2Cl6's Cl bonded to Si", "eV": {"r²SCAN": -2.23, "HSE06": -2.29, "PBEsol": -2.28}, "initial-state_part_in_r²SCAN_eV": -0.42, "final-state_part_in_r²SCAN_eV": -1.81}], "in_r²SCAN": {"bader_charge_without_and_with_the_hole_e": [-0.74, -0.01], "species'_gain_of_bader_electrons_with_the_hole": 0.65, "range_of_the_like_atoms'_initial-state_shifts_from_this_one_eV": [0.0, 0.17], "correction_for_the_hole's_images_already_included_eV": 2.88}}, {"line": "Cl 2p3/2", "atom": "Cl5", "which_is": "Cl in Cl3Si, bonded to Si", "atoms_like_it_with_itself": 3, "bond_lengths_ang": {"Si": [2.07]}, "height_over_the_clean_face's_outermost_heavy_atom_ang": 1.7, "binding_energy_eV": {"r²SCAN": 204.7, "HSE06": 204.66, "PBEsol": 204.58}, "shifts": [{"from": "free Si2Cl6's Cl bonded to Si", "eV": {"r²SCAN": -1.76, "HSE06": -1.8, "PBEsol": -1.84}, "initial-state_part_in_r²SCAN_eV": -0.06, "final-state_part_in_r²SCAN_eV": -1.7}], "in_r²SCAN": {"bader_charge_without_and_with_the_hole_e": [-0.75, -0.02], "species'_gain_of_bader_electrons_with_the_hole": 0.38, "range_of_the_like_atoms'_initial-state_shifts_from_this_one_eV": [-0.13, 0.01], "correction_for_the_hole's_images_already_included_eV": 2.75}}, {"line": "Si 2p3/2", "atom": "Si6", "which_is": "surface Si bonded to 3 Si, and to Si of the species", "atoms_like_it_with_itself": 3, "bond_lengths_ang": {"Si": [2.35, 2.36, 2.42], "species Si": [2.36]}, "height_over_the_clean_face's_outermost_heavy_atom_ang": -0.3, "binding_energy_eV": {"r²SCAN": 104.55, "HSE06": 104.63, "PBEsol": 104.62}, "shifts": [{"from": "the substrate's own line", "eV": {"r²SCAN": 0.3, "HSE06": 0.34, "PBEsol": 0.28}, "initial-state_part_in_r²SCAN_eV": 0.23, "final-state_part_in_r²SCAN_eV": 0.07}], "in_r²SCAN": {"bader_charge_without_and_with_the_hole_e": [0.14, -1.4], "range_of_the_like_atoms'_initial-state_shifts_from_this_one_eV": [-0.13, 0.02], "correction_for_the_hole's_images_already_included_eV": 2.49}}, {"line": "Si 2p3/2", "atom": "Si7", "which_is": "surface Si bonded to 3 Si, and to Cl of the species", "atoms_like_it_with_itself": 1, "bond_lengths_ang": {"Si": [2.35, 2.36, 2.4], "species Cl": [2.08]}, "height_over_the_clean_face's_outermost_heavy_atom_ang": -0.3, "binding_energy_eV": {"r²SCAN": 105.12, "HSE06": 105.18, "PBEsol": 105.12}, "shifts": [{"from": "the substrate's own line", "eV": {"r²SCAN": 0.88, "HSE06": 0.89, "PBEsol": 0.78}, "initial-state_part_in_r²SCAN_eV": 0.67, "final-state_part_in_r²SCAN_eV": 0.21}], "in_r²SCAN": {"bader_charge_without_and_with_the_hole_e": [0.59, -0.54], "correction_for_the_hole's_images_already_included_eV": 2.47}}], "agreement_of_the_functionals": {"shifts_whose_sign_they_agree_on": 9, "shifts_whose_sign_they_disagree_on": 0, "their_mean_span": "0.12 eV, or 6% of the shifts' mean size"}, "clean_face's_top_atoms'_binding_energies_in_r²SCAN_eV": ["Si bonded to 3 Si, 0.0 Å deep: 103.74", "Si bonded to 4 Si, 1.5 Å deep: 104.27", "Si bonded to 3 Si, 0.7 Å deep: 104.46"], "structure": {"about": "In Å, with z along the outward normal. The atoms with lines are numbered, and the rest of the species and the slab's nearest atoms follow.", "cell_ang": [[10.872, 0.0, 0.0], [0.0, 10.872, 0.0], [0.0, 0.0, 23.0]], "atoms": ["Si1 0.00 0.00 0.00", "Cl2 1.41 -3.92 0.33", "Si3 4.66 -1.48 0.35", "Cl4 0.36 -0.54 1.94", "Cl5 6.53 -0.59 0.39", "Si6 3.52 -0.79 -1.59", "Si7 0.86 -3.46 -1.62", "Cl 3.78 -1.06 2.13", "Cl 5.02 -3.51 0.27", "Cl -1.45 1.47 0.10", "Si 2.65 -2.58 -2.85", "Si 5.28 0.17 -2.84", "Si -0.17 -5.27 -2.74", "Si -0.72 -1.65 -1.59", "Si 1.72 0.82 -1.52", "Si 0.12 -0.01 -3.04", "Si -2.74 -7.90 -2.74", "Si -1.38 -3.93 -4.23", "Si -1.84 -6.21 -1.34", "Si -3.42 -4.67 -2.00", "Si 3.95 1.49 -4.26", "Si 1.40 -1.33 -4.41"]}, "run_times": ["the ground state of a slab in VASP, in PBEsol and then r²SCAN, with its answer to a field (80 atoms): 434 s on 16 vCPUs (AMD EPYC).", "the ground state of a slab in VASP, in PBEsol and then r²SCAN and then HSE06 (80 atoms): 496 s on 16 vCPUs (AMD EPYC).", "a core hole of a slab in VASP, in PBEsol and then r²SCAN, 7 runs (80 atoms): 170 to 301 s each on 16 vCPUs (AMD EPYC, Intel Xeon).", "a core hole of a slab in VASP, in PBEsol and then r²SCAN and then HSE06, 7 runs (80 atoms): 392 to 559 s each on 16 vCPUs (AMD EPYC, Intel Xeon)."]}